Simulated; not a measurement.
{"subject": "Diffusion of Ta in place of Si, with one Si vacancy, along the (114)[1-10] symmetric tilt boundary of MoSi2 (C11b)", "series": ["Vacancies, alone or with a guest, diffusing along the (114)[1-10] symmetric tilt boundary of MoSi2 (C11b), in which the moving element changes", "Diffusion of Ta in place of Si, with one Si vacancy, along grain boundaries of MoSi2 (C11b), in which the boundary changes"], "method": "Plane-wave PAW r²SCAN in our DFT code, at a cutoff of 450 eV, with no spin–orbit coupling, zero-point energy, tunnelling or entropy. The periodic cell has 144 sites and one defect, 9.1 Å from its images. Its size is fixed, as are the atoms at its second boundary, 12.0 Å away. The perfect crystal's cell has 81 sites, and meshes that are about as dense. The perfect crystal's lowest form was also relaxed in r²SCAN in a cell of 432 sites. That changes its lowest energy by -0.36 eV in r²SCAN, -0.29 eV in PBEsol and -0.30 eV in RPBE, and the segregation energies count from there. The perfect crystal's barriers are still the smaller cell's. A learned potential proposed the defect's forms and the hops between them, some of several atoms at once, within about 4.5 Å of the boundary. An optimiser of ours then relaxed on r²SCAN's forces the forms that might be lowest, and the forms and saddles of the lowest routes, aiming at 0.03 eV/Å, on 4 k-points and with a Gaussian smearing of 0.25 eV. Those runs had no spin. It passed by those of the host's hops that the potential, corrected by the case's DFT results, put about 0.3 eV or more under their route's top. For some lesser hop it found only a path that stays under the route's top, and no saddle. Hops in which atoms pass from site to site in a ring round the cell, or that take an antisite about half its width from the rest of the defect, were left out. Each relaxed hop was traced from end to end, in steps that move no atom by more than about 1 Å, so a short one may have no points but its ends and its top. No frequencies were calculated. Each energy is a single point on 29 k-points, with a search for lower electronic states, extrapolated from a smearing of 0.15 eV. There the program solves a few k-points and interpolates to the rest, and the search's trials take a coarser mesh. The other methods are such single points on r²SCAN's deciding structures, on 29 k-points, scaled to their own volume of MoSi2: PBEsol (300 eV, lengths × 0.9978) and RPBE (300 eV, lengths × 1.0101). Lengths, charges and moments are r²SCAN's. A route is a chain of hops that carries Ta on without end, at least partly along the named direction, and its migration barrier is its highest point over that defect's lowest form. A guest and its vacancy or extra atom travel together, within about half the cell's width, so routes on which they part are left out. Of the host's atoms only Si was sent from site to site, so forms and routes with antisites weren't sought, though any that turned up count. They could raise or lower the barrier. Each migration barrier counts from the lowest state in its own cell, so where the boundary binds the mover it can have a higher one than the crystal and still carry more.", "known_errors": "In random cases without a gap, a second search, twice as hard and on another potential, changed the easiest direction's value by 0.03 eV on average (2% of the mean value), and by over 0.1 eV in 4 of 32, and the other direction's by 0.02 eV on average (1% of the mean value), and by over 0.1 eV in 3 of 32. In tests, mostly of metals' grain boundaries, a new search in a cell of about twice the area changed the easiest direction's value by 0.15 eV on average (8% of the mean value), and by over 0.1 eV in 7 of 12, and the other direction's by 0.13 eV on average (6% of the mean value), and by over 0.1 eV in 3 of 11. One ordered boundary or interface at 0 K isn't a real one, which is more disordered and has many routes. In MoSi2 and WSi2 a defect's energy can converge slowly with the cell's size. So a weak binding's sign may differ at a lower coverage. ", "lab_check": "Too few measurements could be compared to pass or fail our migration barriers in conducting compounds. The mean error of r²SCAN was 1.56 eV for 3 loosely measured activation energies of guests in films of TiN (205% of their size, with all of ours too high). Such measurements disagree widely, and a film may have open gaps between its grains.", "clean_boundary": {"method": "r²SCAN", "crystal": "C11b", "disorientation_deg": 81.73, "energy_J_m2": 1.927, "excess_volume_A": 0.18, "work_of_separation_J_m2": 3.55, "roomiest_hole_radius_A": 2.0, "roomiest_hole_radius_in_the_bulk_A": 1.73, "repeat_in_coincidence_cells": 1, "found_by": "A search of 1,201 trials on interatomic potentials, ranked by the learned PET-MAD, varied the grains' slide, the boundary's number of atoms and its repeat, at the crystal's composition. r²SCAN relaxed the lowest candidates, and this is the lowest of those that ended soundly, or the simplest that ties with it."}, "doubts": ["Some of these results are doubtful; see the notes after them."], "in_the_perfect_crystal": [{"defect": "Ta in place of Si, with one Si vacancy", "searched": {"PET-MAD": {"starts": 42, "forms": 11, "paths": 15}, "r²SCAN": {"forms": 2, "paths": 2}}, "forms": [{"form": "A", "Ta": {"neighbours_A": {"Mo": [2.51, 2.58, 2.82, 2.82, 3.24], "Si": [2.62, 2.62, 2.75, 2.75, 2.86, 3.0]}, "next_atom_beyond_those_A": 3.65, "Voronoi_volume_A3": 16.4, "from_the_nearest_Si_site_A": 0.65, "Bader_charge_e": 1.06}, "emptiest_Si_site_before_it_was_emptied": {"neighbours_A": {"Si": [2.58, 2.63, 2.63, 2.63, 2.63, 3.2, 3.2, 3.2, 3.2], "Mo": [2.6, 2.6, 2.6, 2.6, 2.62]}, "next_atom_beyond_those_A": 4.11, "Voronoi_volume_A3": 13.4}, "nearest_atom_to_that_site_now_A": 1.98, "Ta_to_that_A": 1.98, "over_the_lowest_form_eV": {"r²SCAN": 0.0}}, {"form": "B", "Ta": {"neighbours_A": {"Mo": [2.64, 2.65, 2.66, 2.69, 2.69], "Si": [2.65, 2.65, 2.66, 2.7, 2.7, 3.18, 3.18, 3.3]}, "next_atom_beyond_those_A": 4.05, "Voronoi_volume_A3": 14.3, "from_the_nearest_Si_site_A": 0.06, "Bader_charge_e": 0.95}, "emptiest_Si_site_before_it_was_emptied": {"neighbours_A": {"Si": [2.58, 2.63, 2.63, 2.63, 2.63, 3.2, 3.2, 3.2, 3.2], "Mo": [2.6, 2.6, 2.6, 2.6, 2.62]}, "next_atom_beyond_those_A": 4.11, "Voronoi_volume_A3": 13.4}, "nearest_atom_to_that_site_now_A": 2.48, "Ta_to_that_A": 3.16, "over_the_lowest_form_eV": {"r²SCAN": 0.96}}], "main_hops": [{"hop": 1, "between_forms": ["A", "A"], "atoms_that_move_A": [["Ta", 1.34]], "Ta_at_the_top": {"neighbours_A": {"Mo": [2.49, 2.49], "Si": [2.64, 2.64, 2.64, 2.64]}, "next_atom_beyond_those_A": 3.18, "Voronoi_volume_A3": 17.0, "Bader_charge_e": 1.05}, "top_over_its_two_ends_eV": {"r²SCAN": [0.4, 0.4]}, "top_over_the_lowest_form_eV": {"r²SCAN": 0.4}}, {"hop": 2, "between_forms": ["A", "B"], "atoms_that_move_A": [["Si", 2.42]], "Si_at_the_top": {"neighbours_A": {"Mo": [2.38, 2.47, 2.72], "Si": [2.4, 2.5, 2.92], "Ta": [2.71]}, "next_atom_beyond_those_A": 3.08, "Voronoi_volume_A3": 16.3, "Bader_charge_e": -0.08}, "top_over_its_two_ends_eV": {"r²SCAN": [1.23, 0.26]}, "top_over_the_lowest_form_eV": {"r²SCAN": 1.23}}], "lowest_route_in_any_direction": {"hops_in_a_repeat": 10, "repeat_A": 4.53, "highest_hop": 2, "migration_barrier_eV": {"r²SCAN": 1.23, "PBEsol": 1.24, "RPBE": 1.15}}}], "at_the_boundary": [{"defect": "Ta in place of Si, with one Si vacancy", "searched": {"PET-MAD": {"starts": 292, "forms": 253, "paths": 387}, "r²SCAN": {"forms": 27, "paths": 16, "further_tops_looked_at": 7}}, "forms": [{"form": "A", "Ta": {"height_A": 0.47, "neighbours_A": {"Mo": [2.67, 2.85, 2.85, 3.02, 3.03, 3.11, 3.12], "Si": [2.73, 2.75, 3.05, 3.07, 3.09, 3.1, 3.35, 3.37, 3.48, 3.49]}, "next_atom_beyond_those_A": 3.87, "Voronoi_volume_A3": 17.4, "from_the_nearest_Si_site_A": 0.73, "Bader_charge_e": 0.98}, "emptiest_Si_site_before_it_was_emptied": {"height_A": 0.24, "neighbours_A": {"Si": [2.28, 2.34, 2.5, 2.51, 2.7], "Mo": [2.46, 2.52, 2.66]}, "next_atom_beyond_those_A": 2.99, "Voronoi_volume_A3": 13.2}, "nearest_atom_to_that_site_now_A": 1.59, "Ta_to_that_A": 1.66, "host_atoms_well_off_their_sites": 2, "over_the_lowest_form_eV": {"r²SCAN": 0.0}}, {"form": "B", "Ta": {"height_A": 0.45, "neighbours_A": {"Si": [2.7, 2.73, 3.03, 3.13, 3.14, 3.14, 3.3], "Mo": [2.81, 2.85, 2.89, 2.91, 3.07, 3.11, 3.13]}, "next_atom_beyond_those_A": 3.4, "Voronoi_volume_A3": 17.9, "from_the_nearest_Si_site_A": 0.82, "Bader_charge_e": 0.97}, "emptiest_Si_site_before_it_was_emptied": {"height_A": 0.24, "neighbours_A": {"Si": [2.28, 2.34, 2.5, 2.51, 2.7], "Mo": [2.46, 2.52, 2.66]}, "next_atom_beyond_those_A": 2.99, "Voronoi_volume_A3": 13.2}, "nearest_atom_to_that_site_now_A": 1.56, "Ta_to_that_A": 1.56, "over_the_lowest_form_eV": {"r²SCAN": 0.04}}, {"form": "C", "Ta": {"height_A": 0.74, "neighbours_A": {"Si": [2.47, 2.65, 2.72, 2.73, 2.93, 3.1], "Mo": [2.64, 2.7, 2.92, 3.16]}, "next_atom_beyond_those_A": 3.3, "Voronoi_volume_A3": 16.6, "from_the_nearest_Si_site_A": 0.77}, "emptiest_Si_site_before_it_was_emptied": {"height_A": 1.65, "neighbours_A": {"Si": [2.39, 2.54, 2.59, 2.62, 2.7, 2.82, 3.11, 3.15], "Mo": [2.54, 2.55, 2.55, 2.77]}, "next_atom_beyond_those_A": 3.59, "Voronoi_volume_A3": 13.4}, "nearest_atom_to_that_site_now_A": 1.36, "Ta_to_that_A": 2.34, "host_atoms_well_off_their_sites": 1, "over_the_lowest_form_eV": {"r²SCAN": 1.64}}, {"form": "D", "Ta": {"height_A": 1.69, "neighbours_A": {"Si": [2.5, 2.51, 2.58, 2.67, 2.83, 2.9], "Mo": [2.61, 2.66, 2.73, 2.77]}, "next_atom_beyond_those_A": 3.18, "Voronoi_volume_A3": 14.5, "from_the_nearest_Si_site_A": 0.32, "Bader_charge_e": 0.85}, "emptiest_Si_site_before_it_was_emptied": {"height_A": 0.24, "neighbours_A": {"Si": [2.28, 2.34, 2.5, 2.51, 2.7], "Mo": [2.46, 2.52, 2.66]}, "next_atom_beyond_those_A": 2.99, "Voronoi_volume_A3": 13.2}, "nearest_atom_to_that_site_now_A": 1.49, "Ta_to_that_A": 3.9, "host_atoms_well_off_their_sites": 2, "over_the_lowest_form_eV": {"r²SCAN": 2.12}}, {"form": "E", "Ta": {"height_A": 1.95, "neighbours_A": {"Mo": [2.58, 2.61, 2.64, 2.75, 2.75], "Si": [2.72, 2.74, 2.74, 2.76, 2.91, 3.05, 3.15, 3.22, 3.26]}, "next_atom_beyond_those_A": 3.97, "Voronoi_volume_A3": 14.8, "from_the_nearest_Si_site_A": 0.05, "Bader_charge_e": 0.97}, "emptiest_Si_site_before_it_was_emptied": {"height_A": 0.24, "neighbours_A": {"Si": [2.28, 2.34, 2.5, 2.51, 2.7], "Mo": [2.46, 2.52, 2.66]}, "next_atom_beyond_those_A": 2.99, "Voronoi_volume_A3": 13.2}, "nearest_atom_to_that_site_now_A": 1.92, "Ta_to_that_A": 3.56, "over_the_lowest_form_eV": {"r²SCAN": 2.68}}, {"form": "F", "Ta": {"height_A": 0.2, "neighbours_A": {"Si": [2.35, 2.52, 2.54, 2.62, 2.62, 3.17], "Mo": [2.59, 2.79, 2.83, 2.93]}, "next_atom_beyond_those_A": 3.55, "Voronoi_volume_A3": 15.1, "from_the_nearest_Si_site_A": 0.31, "Bader_charge_e": 0.7}, "emptiest_Si_site_before_it_was_emptied": {"height_A": 1.99, "neighbours_A": {"Mo": [2.52, 2.56, 2.59, 2.71, 2.72], "Si": [2.67, 2.68, 2.68, 2.68, 2.94]}, "next_atom_beyond_those_A": 3.19, "Voronoi_volume_A3": 14.4}, "nearest_atom_to_that_site_now_A": 2.47, "Ta_to_that_A": 3.44, "over_the_lowest_form_eV": {"r²SCAN": 4.06}}], "main_hops": [{"hop": 1, "between_forms": ["C", "D"], "atoms_that_move_A": [["Ta", 2.53], ["Si", 1.8], ["Si", 1.7], ["Si", 1.25]], "Ta_at_the_top": {"height_A": 0.95, "neighbours_A": {"Si": [2.33, 2.5, 2.54, 2.63, 2.92], "Mo": [2.7, 2.74, 2.85, 2.96]}, "next_atom_beyond_those_A": 3.19, "Voronoi_volume_A3": 15.7}, "top_over_its_two_ends_eV": {"r²SCAN": [1.32, 0.84]}, "top_over_the_lowest_form_eV": {"r²SCAN": 2.96}}, {"hop": 2, "between_forms": ["one that isn't listed", "one that isn't listed"], "atoms_that_move_A": [["Si", 2.05], ["Si", 1.78], ["Si", 1.34], ["Ta", 1.31], ["Si", 1.14]], "Ta_at_the_top": {"height_A": 1.82, "neighbours_A": {"Si": [2.48, 2.57, 2.58, 2.68, 2.68, 3.05], "Mo": [2.57, 2.73, 2.85, 3.14]}, "next_atom_beyond_those_A": 3.26, "Voronoi_volume_A3": 15.9, "Bader_charge_e": 0.91}, "top_over_the_lowest_form_eV": {"r²SCAN": 2.96}}, {"hop": 3, "between_forms": ["one that isn't listed", "one that isn't listed"], "atoms_that_move_A": [["Si", 2.51], ["Si", 2.32]], "Si_at_the_top": {"height_A": 2.83, "neighbours_A": {"Mo": [2.32, 2.39, 2.89], "Si": [2.44, 2.49, 2.61, 2.77, 2.82]}, "next_atom_beyond_those_A": 3.21, "Voronoi_volume_A3": 15.4, "Bader_charge_e": 0.11}, "top_over_the_lowest_form_eV": {"r²SCAN": 5.18}}, {"hop": 4, "between_forms": ["F", "E"], "atoms_that_move_A": [["Ta", 3.4]], "Ta_at_the_top": {"height_A": 0.72, "neighbours_A": {"Mo": [2.39, 2.54, 2.81], "Si": [2.41, 2.66, 2.93, 2.99]}, "next_atom_beyond_those_A": 3.08, "Voronoi_volume_A3": 17.5, "Bader_charge_e": 0.84}, "top_over_its_two_ends_eV": {"r²SCAN": [1.24, 2.62]}, "top_over_the_lowest_form_eV": {"r²SCAN": 5.3}}], "lowest_route_along_[1-10]": {"hops_in_a_repeat": 9, "repeat_A": {"[1-10]": 4.53, "[22-1]": 0.0}, "highest_hop": 2, "migration_barrier_eV": {"r²SCAN": 2.96, "PBEsol": 2.89, "RPBE": 2.7}}, "lowest_route_along_[22-1]": {"hops_in_a_repeat": 13, "repeat_A": {"[1-10]": 2.26, "[22-1]": 5.98}, "highest_hop": 4, "migration_barrier_eV": {"r²SCAN": 5.3, "PBEsol": 5.25, "RPBE": 4.93}}}], "result": {"in the perfect crystal": {"migration_barrier_eV": {"r²SCAN": 1.23, "PBEsol": 1.24, "RPBE": 1.15}}, "along [1-10]": {"migration_barrier_eV": {"r²SCAN": 2.96, "PBEsol": 2.89, "RPBE": 2.7}}, "along [22-1]": {"migration_barrier_eV": {"r²SCAN": 5.3, "PBEsol": 5.25, "RPBE": 4.93}}, "segregation_energy_eV_negative_if_bound": {"r²SCAN": -3.66, "PBEsol": -3.74, "RPBE": -3.39}, "easiest_top_over_the_lowest_state_in_the_perfect_crystal_eV": {"r²SCAN": -0.7, "PBEsol": -0.85, "RPBE": -0.69}, "easiest_direction_less_the_perfect_crystal_eV": {"r²SCAN": 1.73, "PBEsol": 1.65, "RPBE": 1.54}, "agreement": "The methods agree on the sign. In r²SCAN, PBEsol and RPBE the migration barrier is higher along the boundary. They span 0.19 eV, or 11% of the largest.", "with_the_segregation_energy_counted": {"about": "That difference plus the segregation energy is the change in the activation energy of the flux that this defect carries, while it's dilute and in equilibrium with the perfect crystal. A strongly bound one soon fills its sites, and then gains less. Another defect may carry more.", "easiest_direction_less_the_perfect_crystal_eV": {"r²SCAN": -1.93, "PBEsol": -2.1, "RPBE": -1.84}, "agreement": "The methods agree on the sign. In r²SCAN, PBEsol and RPBE that flux has a lower activation energy along the boundary. They span 0.26 eV, or 12% of the largest."}, "second_code": "On the same structures and the relaxations' k-points, r²SCAN gives the easiest route a migration barrier of 2.93 eV in our DFT code and 2.93 eV in VASP, 0% apart.", "log10_rates": {"about": "The common logarithm of (kT/h) exp(−E/kT), per second, with that migration barrier as E. The prefactor is assumed, and entropies and correlation are left out, so it may be off by a few powers of ten. It's for a defect that is already there.", "at_100_C": {"easiest direction": {"r²SCAN": -27.1, "PBEsol": -26.1, "RPBE": -23.6, "spread": 3.5}, "perfect crystal": {"r²SCAN": -3.7, "PBEsol": -3.9, "RPBE": -2.6, "spread": 1.3}}, "at_400_C": {"easiest direction": {"r²SCAN": -9.0, "PBEsol": -8.5, "RPBE": -7.1, "spread": 1.9}, "perfect crystal": {"r²SCAN": 3.9, "PBEsol": 3.9, "RPBE": 4.5, "spread": 0.6}}}}, "structures": {"of": "Ta in place of Si, with one Si vacancy, at the boundary, relaxed in r²SCAN", "cell_A": [[6.792, -5.9819, 0.0], [6.792, 5.9819, 0.0], [0.0, 0.0, 24.0344]], "boundary_at_z_A": 12.02, "symbols": "Mo Mo Mo Mo Mo Mo Si Si Si Si Si Si Si Si Si Si Si Si Si Si Si Si Si Si Mo Mo Mo Mo Mo Mo Mo Mo Mo Mo Mo Mo Mo Mo Mo Mo Mo Mo Mo Mo Mo Mo Mo Mo Mo Mo Mo Mo Mo Mo Mo Mo Mo Mo Mo Mo Mo Mo Mo Mo Mo Mo Si Si Si Si Si Si Si Si Si Si Si Si Si Si Si Si Si Si Si Si Si Si Si Si Si Si Si Si Si Si Si Si Si Si Si Si Si Si Si Si Si Si Si Si Si Si Si Si Si Si Si Si Si Si Si Si Si Si Si Si Si Si Si Si Si Si Si Si Si Si Si Si Si Si Si Si Ta", "lowest_form_A": [[0.06, 5.03, 0.49], [-0.24, 0.86, 22.92], [4.58, 5.03, 0.49], [4.29, 0.86, 22.92], [9.11, 5.03, 0.49], [8.82, 0.86, 22.92], [0.8, 2.63, 0.24], [2.66, 1.52, 0.98], [2.45, 4.25, 1.65], [2.05, 0.12, 22.04], [-0.24, 3.44, 22.35], [2.27, 4.42, 23.31], [5.33, 2.63, 0.24], [7.18, 1.52, 0.98], [6.98, 4.25, 1.65], [6.58, 0.12, 22.04], [4.29, 3.44, 22.35], [6.79, 4.42, 23.31], [9.86, 2.63, 0.24], [11.71, 1.52, 0.98], [11.51, 4.25, 1.65], [11.11, 0.12, 22.04], [8.82, 3.44, 22.35], [11.32, 4.42, 23.31], [0.23, 0.78, 2.07], [2.44, 2.52, 3.52], [0.18, 4.23, 5.0], [-2.1, 5.95, 6.48], [2.41, 1.68, 7.98], [0.14, 3.39, 9.46], [2.38, 5.12, 10.96], [2.24, 0.95, 12.52], [2.1, 5.19, 14.08], [-0.15, 3.44, 15.52], [2.1, 1.74, 17.01], [4.36, 0.04, 18.48], [-0.18, 4.33, 19.98], [2.08, 2.62, 21.43], [4.76, 0.78, 2.07], [6.97, 2.52, 3.53], [4.7, 4.23, 5.01], [2.43, 5.95, 6.5], [6.94, 1.68, 8.0], [4.66, 3.4, 9.46], [6.94, 5.17, 10.93], [6.79, 0.79, 12.49], [6.64, 5.21, 14.06], [4.38, 3.42, 15.55], [6.64, 1.74, 16.98], [8.88, 0.04, 18.49], [4.35, 4.32, 19.98], [6.61, 2.63, 21.42], [9.28, 0.78, 2.07], [11.5, 2.52, 3.52], [9.23, 4.23, 5.0], [6.95, 5.95, 6.48], [11.47, 1.67, 7.97], [9.19, 3.38, 9.42], [11.47, 5.16, 10.9], [11.34, 0.95, 12.47], [11.19, 5.15, 14.02], [8.91, 3.44, 15.52], [11.16, 1.74, 17.0], [13.41, 0.04, 18.49], [8.87, 4.32, 19.98], [11.14, 2.63, 21.42], [0.16, 3.35, 2.56], [0.2, 5.94, 3.02], [2.44, 5.09, 4.06], [0.17, 1.66, 4.5], [2.43, 0.81, 5.52], [2.43, 3.38, 5.99], [0.16, 2.52, 7.0], [0.15, 5.11, 7.48], [2.41, 4.25, 8.49], [0.15, 0.81, 8.92], [0.13, 5.89, 10.03], [2.35, 2.58, 10.42], [0.08, 1.63, 11.3], [2.99, 3.36, 12.66], [-0.1, 1.66, 13.7], [2.06, 2.6, 14.65], [2.13, -0.01, 15.0], [-0.16, 0.86, 16.07], [2.12, 4.32, 16.5], [-0.16, 5.18, 17.5], [-0.17, 2.59, 17.98], [2.09, 3.45, 19.02], [2.08, 0.88, 19.49], [-0.19, 1.74, 20.48], [2.07, 5.19, 20.92], [4.69, 3.35, 2.56], [4.72, 5.94, 3.02], [6.97, 5.09, 4.06], [4.7, 1.66, 4.5], [6.96, 0.81, 5.53], [6.96, 3.38, 6.0], [4.69, 2.54, 7.02], [4.69, 5.11, 7.48], [6.94, 4.25, 8.52], [4.67, 0.83, 8.92], [4.65, 5.93, 9.99], [6.92, 2.62, 10.52], [4.65, 1.64, 11.29], [4.93, 4.42, 12.11], [4.54, 1.64, 13.66], [6.65, 2.65, 14.47], [6.65, -0.05, 14.96], [4.38, 0.87, 16.05], [6.63, 4.3, 16.47], [4.37, 5.17, 17.5], [4.37, 2.61, 17.96], [6.61, 3.45, 19.0], [6.61, 0.89, 19.47], [4.34, 1.74, 20.48], [6.59, 5.19, 20.92], [9.22, 3.35, 2.56], [9.25, 5.94, 3.02], [11.5, 5.09, 4.06], [9.23, 1.66, 4.5], [11.49, 0.8, 5.52], [11.48, 3.38, 5.98], [9.21, 2.54, 7.02], [9.2, 5.11, 7.48], [11.45, 4.26, 8.48], [9.19, 0.82, 8.94], [9.2, 5.91, 10.01], [11.5, 2.56, 10.34], [9.04, 1.61, 11.32], [10.58, 3.35, 12.32], [8.65, 4.43, 12.9], [8.91, 1.68, 13.69], [11.22, 2.61, 14.57], [11.16, -0.03, 14.98], [8.9, 0.88, 16.06], [11.16, 4.3, 16.49], [8.88, 5.17, 17.5], [8.88, 2.6, 17.97], [11.14, 3.45, 19.01], [11.14, 0.88, 19.48], [8.87, 1.74, 20.48], [11.12, 5.19, 20.92], [-0.0, 4.11, 12.49]], "top_of_the_easiest_route_A": [[0.06, 5.03, 0.49], [-0.24, 0.86, 22.92], [4.58, 5.03, 0.49], [4.29, 0.86, 22.92], [9.11, 5.03, 0.49], [8.82, 0.86, 22.92], [0.8, 2.63, 0.24], [2.66, 1.52, 0.98], [2.45, 4.25, 1.65], [2.05, 0.12, 22.04], [-0.24, 3.44, 22.35], [2.27, 4.42, 23.31], [5.33, 2.63, 0.24], [7.18, 1.52, 0.98], [6.98, 4.25, 1.65], [6.58, 0.12, 22.04], [4.29, 3.44, 22.35], [6.79, 4.42, 23.31], [9.86, 2.63, 0.24], [11.71, 1.52, 0.98], [11.51, 4.25, 1.65], [11.11, 0.12, 22.04], [8.82, 3.44, 22.35], [11.32, 4.42, 23.31], [0.26, 0.77, 2.05], [2.48, 2.49, 3.5], [0.24, 4.19, 4.97], [-2.02, 5.9, 6.45], [2.51, 1.61, 7.92], [0.23, 3.3, 9.35], [2.55, 5.07, 10.94], [2.42, 0.79, 12.33], [2.05, 5.25, 14.11], [-0.33, 3.57, 15.65], [2.03, 1.77, 17.02], [4.3, 0.07, 18.49], [-0.22, 4.35, 20.01], [2.06, 2.64, 21.44], [4.79, 0.77, 2.05], [7.01, 2.49, 3.5], [4.76, 4.19, 4.98], [2.51, 5.9, 6.46], [7.03, 1.61, 7.95], [4.77, 3.32, 9.41], [7.14, 5.06, 10.9], [6.77, 0.88, 12.51], [6.53, 5.15, 14.05], [4.38, 3.5, 15.56], [6.57, 1.79, 17.02], [8.83, 0.06, 18.5], [4.31, 4.34, 20.0], [6.59, 2.64, 21.44], [9.32, 0.77, 2.05], [11.54, 2.49, 3.5], [9.29, 4.19, 4.97], [7.03, 5.9, 6.46], [11.56, 1.6, 7.95], [9.3, 3.29, 9.35], [11.62, 5.06, 10.88], [11.36, 0.9, 12.55], [11.08, 5.2, 14.04], [8.85, 3.5, 15.51], [11.07, 1.78, 17.07], [13.36, 0.07, 18.49], [8.84, 4.35, 19.99], [11.12, 2.64, 21.45], [0.18, 3.34, 2.55], [0.23, 5.92, 3.0], [2.49, 5.06, 4.05], [0.22, 1.63, 4.48], [2.5, 0.76, 5.49], [2.5, 3.33, 5.97], [0.24, 2.48, 6.98], [0.24, 5.05, 7.46], [2.5, 4.19, 8.47], [0.25, 0.75, 8.91], [0.25, 5.81, 10.01], [0.09, 1.58, 11.31], [2.49, 2.49, 10.33], [-0.11, 4.41, 13.02], [2.12, 3.23, 12.56], [2.07, 0.09, 14.95], [-0.27, 0.92, 16.11], [2.05, 4.28, 16.46], [-0.22, 5.23, 17.55], [-0.22, 2.65, 18.03], [2.04, 3.48, 19.01], [2.04, 0.93, 19.46], [-0.21, 1.75, 20.49], [2.05, 5.2, 20.93], [4.71, 3.34, 2.56], [4.76, 5.92, 3.0], [7.02, 5.06, 4.04], [4.75, 1.63, 4.48], [7.03, 0.76, 5.5], [7.03, 3.33, 5.97], [4.77, 2.49, 6.99], [4.77, 5.05, 7.48], [7.03, 4.2, 8.46], [4.79, 0.75, 8.88], [4.8, 5.82, 10.06], [7.11, 2.47, 10.33], [4.62, 1.53, 11.24], [6.05, 3.31, 12.24], [4.2, 4.43, 13.11], [4.35, 1.75, 13.66], [6.64, 2.62, 14.57], [6.56, 0.07, 15.05], [4.26, 0.96, 16.05], [6.56, 4.34, 16.51], [4.29, 5.19, 17.53], [4.29, 2.64, 17.99], [6.57, 3.48, 19.02], [6.57, 0.91, 19.49], [4.31, 1.75, 20.49], [6.57, 5.2, 20.93], [9.24, 3.34, 2.55], [9.29, 5.92, 3.0], [11.55, 5.06, 4.04], [9.28, 1.63, 4.48], [11.55, 0.76, 5.5], [11.56, 3.33, 5.96], [9.3, 2.48, 6.98], [9.3, 5.04, 7.44], [11.56, 4.18, 8.44], [9.31, 0.74, 8.92], [9.33, 5.81, 9.93], [11.54, 2.49, 10.33], [9.18, 1.59, 11.31], [11.39, 3.29, 12.52], [8.84, 4.32, 12.96], [8.92, 1.75, 13.64], [11.18, 2.54, 14.7], [11.12, 0.04, 15.07], [8.83, 0.9, 16.08], [11.06, 4.37, 16.53], [8.82, 5.22, 17.5], [8.82, 2.64, 18.0], [11.09, 3.48, 19.04], [11.1, 0.9, 19.51], [8.84, 1.76, 20.49], [11.1, 5.21, 20.93], [0.45, 1.92, 13.84]]}, "notes_on_the_results": {"doubts": ["For Ta in place of Si, with one Si vacancy, at the boundary: its highest hop along [1-10] moves 5 atoms at once, by 7.6 Å in all, in a cell only 9.1 Å wide, so its barrier may depend on that width."]}, "run_times": ["search for forms and paths on the learned potential PET-MAD (143 atoms): 2,370 s on 16 vCPUs (Intel Xeon).", "r²SCAN relaxations of forms, paths and saddles in our DFT code, 13 runs (143 atoms): 11 to 138 s each on one H100.", "force constants on the learned potential PET-MAD, from which DFT's optimiser starts, 11 runs (143 atoms): 33 to 392 s each on 8 vCPUs (AMD EPYC, Intel Xeon).", "search for forms and paths on the learned potential PET-MAD, 13 runs (80 to 143 atoms): 2 to 872 s each on 8 vCPUs (AMD EPYC, Intel Xeon).", "r²SCAN single point, with a search for lower electronic states, in our DFT code, 12 runs (143 to 432 atoms): 28 to 69 s each on one H100.", "PBEsol stresses of the perfect crystal, for its lattice, in our DFT code (3 atoms): 20 s on 16 vCPUs (AMD EPYC).", "PBEsol single point, with a search for lower electronic states, in our DFT code, 7 runs (143 to 432 atoms): 16 to 35 s each on one H100.", "RPBE stresses of the perfect crystal, for its lattice, in our DFT code (3 atoms): 19 s on 16 vCPUs (AMD EPYC).", "RPBE single point, with a search for lower electronic states, in our DFT code, 7 runs (143 to 432 atoms): 18 to 33 s each on one H100.", "r²SCAN single point, with a search for lower electronic states, in our DFT code (144 atoms): 28 s on one H200.", "PBEsol single point, with a search for lower electronic states, in our DFT code (144 atoms): 20 s on one H200.", "RPBE single point, with a search for lower electronic states, in our DFT code (144 atoms): 15 s on one H200.", "r²SCAN relaxations of forms, paths and saddles in our DFT code, 3 runs (80 atoms): 226 to 417 s each on 8 vCPUs (AMD EPYC 9755).", "r²SCAN single point, with a search for lower electronic states, in our DFT code, 6 runs (80 to 81 atoms): 231 to 442 s each on 8 vCPUs (AMD EPYC, AMD EPYC 9755).", "PBEsol single point, with a search for lower electronic states, in our DFT code, 4 runs (80 to 81 atoms): 78 to 134 s each on 8 vCPUs (AMD EPYC, AMD EPYC 9755).", "RPBE single point, with a search for lower electronic states, in our DFT code, 4 runs (80 to 81 atoms): 99 to 144 s each on 8 vCPUs (AMD EPYC, AMD EPYC 9755).", "r²SCAN relaxation in our DFT code (80 atoms): 69 s on 8 vCPUs (AMD EPYC 9755).", "rev-vdW-DF2 stresses of the perfect crystal, for its lattice, in our DFT code (3 atoms): 36 s on 16 vCPUs (Intel Xeon).", "rev-vdW-DF2 single point, with a search for lower electronic states, in our DFT code, 2 runs (80 to 81 atoms): 112 to 177 s each on 8 vCPUs (AMD EPYC, AMD EPYC 9755).", "r²SCAN relaxation in our DFT code (431 atoms): 18 s on one H100.", "rev-vdW-DF2 single point, with a search for lower electronic states, in our DFT code, 2 runs (431 to 432 atoms): 21 to 34 s each on one H100."]}